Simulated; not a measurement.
{"formula": "HfNb3Mn4", "space_group": "P4/mmm", "property": "orbital make-up of the electronic states", "method": {"name": "r²SCAN, with Löwdin's projections of the states", "program": "our DFT code", "known_error": "In our tests on 61 crystals, our DFT code and VASP agreed within 0.05 eV on a centre and 1 point on a share nine times in ten, but another choice of orbitals often changes a share by 10 to 60% of itself, and typically moves a centre by 0.1 eV, or by 0.3 for an early metal's d and 0.7 for a metal's p."}, "notes": ["Our DFT code projects the states on free atoms' orbitals, made orthogonal by Löwdin's method, and our own script averages over energy, so counts and shares are approximate.", "A shell's centre is the mean energy of the middle 80% of its filled states, over all its element's atoms, and its marks are the means around their 10% and 90% points. Its count includes its share of the bonds, so a formally empty shell has one too.", "Energies are from the Fermi level, and states are counted down to −12 eV, or −17 for Hf 5d and Nb 4d. A shell may have gaps between its marks, so its centre is a mean and needn't be a level. Weight in a distant band can pull a mark far out, and the centre too.", "Densities of states are of both spins, and are converged to about 5%, except beside narrow peaks and in dips. Those at the Fermi level are averaged over about 0.1 eV, so beside a steep edge they take in its tail.", "The rest of the states lies in shells that aren't named, such as most elements' outer s, or in no orbital, as between the atoms. Most metals' empty p shells aren't projected on, so their neighbours' counts and shares take in part of that weight.", "These states are calculated without spin–orbit coupling, which would split Hf 5d."], "structure": {"cell": {"a": 4.34, "c": 6.148}, "sites": [["Hf", "1a", 0, 0, 0], ["Nb", "1b", 0, 0, 0.5], ["Nb", "1c", 0.5, 0.5, 0], ["Nb", "1d", 0.5, 0.5, 0.5], ["Mn", "4i", 0, 0.5, 0.2557]], "relaxed_in": "r²SCAN", "starting_structure": "a calculated one from the Alexandria database"}, "values": {"filled_shells": {"Hf 5d": {"electrons_per_atom": 3.2, "centre_eV": -2.2, "lower_mark_eV": -3.9, "upper_mark_eV": -0.7}, "Nb 4d": {"electrons_per_atom": 4.3, "centre_eV": -2.4, "lower_mark_eV": -4.0, "upper_mark_eV": -0.9}, "Mn 3d": {"electrons_per_atom": 5.9, "centre_eV": -1.46, "lower_mark_eV": -3.1, "upper_mark_eV": -0.4}}, "states_at_the_fermi_level_per_eV_per_atom": 0.5, "mean_states_per_eV_per_atom_in_ranges_from_the_fermi_level": {"−1.5 to 0 eV": 1.59, "−0.3 to 0 eV": 0.89, "0 to 0.3 eV": 0.29, "0 to 1.5 eV": 0.66}, "shares_at_the_fermi_level_percent": {"Mn 3d": 65, "Nb 4d": 15, "Hf 5d": 4, "the rest": 17}, "states_at_the_fermi_level_per_eV_per_atom_of_its_element": {"Hf 5d": 0.15, "Nb 4d": 0.2, "Mn 3d": 0.65}}, "ground_state": {"method": "r²SCAN", "program": "our DFT code", "energy_above_hull_meV_per_atom": 107, "magnetic_order": "none"}, "notes_on_the_results": {"notes": ["Within 1.5 eV of the Fermi level the density of states, per eV and atom and averaged over about 0.1 eV, is highest (2.78) at the upper end of that range. Within 1.5 eV of the Fermi level it is lowest (0.16) at +0.35 eV."]}, "run_times": {"this_property": ["Our DFT code, r²SCAN single point with density of states (8 atoms, 384 k-points, 2,475-point k-mesh for the density of states): 50 s on 4 vCPUs (AMD EPYC)."]}}